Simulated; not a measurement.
{"material": "amorphous Sc₀.₆Tb₀.₄O₁.₅ on Si", "family": "amorphous insulators on silicon, germanium and other cubic channels", "design": {"channel": "Si", "host": "Sc", "guest": "Tb", "share": 0.4, "nitrogen": 0}, "what": "one cell of amorphous Sc₀.₆Tb₀.₄O₁.₅", "formula": "Sc24Tb16O60", "method": "Quenched from the melt with the learned potential PET-MAD, which also gave the vibrations, and relaxed with its cell in r²SCAN (our DFT code). The gap with vibrations is from one snapshot, so its difference from the gap at rest is noisy. A gap is at Γ. It passes over one filled level for every 20 anions, and up to as many empty ones that are spread over fewer than ten atoms. The optical permittivity is from r²SCAN in VASP.", "check_against_measurements": {"summary": "This method failed its check, against internal photoemission from one group on 12 channels and photoemission from seven groups on silicon. Between channels, a change in the insulator's conduction edge over the channel's valence edge was 0.68 eV off (root mean square), where 0.5 was allowed and predicting no change gives 0.70. A change of insulator was 0.69 eV off for electrons, against 0.64, and 0.87 for holes, against 0.92. Without silica, both were about twice as far off as predicting no change. Against internal photoemission, the conduction edges of insulators other than silica lay 0.5 eV too low on silicon, on average, and 0.5 eV too high on germanium. Barriers for holes were 0.7 eV too high on average, and Al₂O₃'s and HfO₂'s on silicon 0.9 to 2.3 eV too high. Nine of the alloy channels weren't compared, SiGe among them. The channel's gap, which the barrier for electrons subtracts, is unchecked, as are the density, the permittivity and the bonds.", "properties": {}}, "known_limit": "Where our DFT code holds a lanthanide's 4f shell in the core, it uses pslibrary's PAW files with an added f projector. That projector was set by agreement with VASP, so a repeat in VASP isn't wholly independent.", "caveats": ["The learned potential treated Tb as Y. DFT has Tb with its 4f shell in the core, so the edges leave out any 4f levels.", "By our own rule, a cell is partly crystallised if its cations' strongest Bragg peak is over half a perfect crystal's. Glassy ones have 0.15 to 0.4 of it, and some lie between.", "The hybrid's gaps of these glasses can miss those of real films by about 2 eV either way. Silica's is 9.9 eV against a measured 8.9 (Afanas'ev and Stesmans, 2000)."], "quench_ps": 14.1, "partly_crystallised": false, "density_g_cm3": 5.651, "optical_permittivity_zz": 4.088, "gap_ev": {"r2scan": 4.229, "hse06": 5.287, "dielectric_dependent_pbe0": 5.982, "dielectric_dependent_pbe0_with_vibrations": 5.705}, "cations": {"Sc": {"anions_around": 5.625, "median_bond_angstrom": 2.102}, "Tb": {"anions_around": 6.312, "median_bond_angstrom": 2.291}}, "largest_force_left_ev_angstrom": 0.053, "structure_from_learned_potential": {"lattice_angstrom": [[11.039, 0.0, 0.0], [0.0, 11.039, 0.0], [0.0, 0.0, 11.039]], "sites_fractional": [["O", 0.9295, 0.6098, 0.0821], ["Sc", 0.1089, 0.5506, 0.2392], ["Sc", 0.6171, 0.4089, 0.0113], ["Sc", 0.8972, 0.4724, 0.9455], ["O", 0.6422, 0.487, 0.1782], ["O", 0.4587, 0.0632, 0.4596], ["O", 0.9193, 0.2927, 0.8857], ["Sc", 0.634, 0.111, 0.5131], ["Sc", 0.0867, 0.9694, 0.7585], ["Tb", 0.2674, 0.7699, 0.2198], ["O", 0.6978, 0.1065, 0.332], ["O", 0.4221, 0.7076, 0.1094], ["Sc", 0.2964, 0.0489, 0.992], ["Tb", 0.764, 0.2727, 0.7498], ["O", 0.5118, 0.6332, 0.4408], ["O", 0.7174, 0.5246, 0.9084], ["O", 0.0766, 0.4754, 0.9079], ["O", 0.9672, 0.5406, 0.3507], ["Sc", 0.8215, 0.5125, 0.2222], ["O", 0.241, 0.9549, 0.1505], ["Tb", 0.5191, 0.8352, 0.9792], ["Sc", 0.0799, 0.6633, 0.9576], ["O", 0.0152, 0.1395, 0.1518], ["O", 0.4452, 0.8635, 0.6291], ["O", 0.5853, 0.1281, 0.6901], ["Tb", 0.832, 0.7774, 0.9859], ["O", 0.229, 0.6491, 0.8509], ["Tb", 0.6366, 0.2884, 0.2785], ["O", 0.6665, 0.7825, 0.0993], ["Sc", 0.3506, 0.3449, 0.1719], ["O", 0.1751, 0.3836, 0.2374], ["O", 0.2431, 0.1468, 0.3976], ["Tb", 0.7239, 0.9284, 0.2475], ["O", 0.0725, 0.7568, 0.2675], ["O", 0.8385, 0.9652, 0.0884], ["O", 0.7594, 0.1074, 0.8758], ["O", 0.5476, 0.8571, 0.3264], ["Sc", 0.3521, 0.5901, 0.9827], ["O", 0.759, 0.6859, 0.3067], ["O", 0.656, 0.2345, 0.0837], ["O", 0.4707, 0.6751, 0.8573], ["Tb", 0.9258, 0.3918, 0.4936], ["Sc", 0.4368, 0.0209, 0.7455], ["O", 0.4472, 0.2084, 0.251], ["Tb", 0.1351, 0.2806, 0.928], ["O", 0.8568, 0.379, 0.1026], ["Sc", 0.2883, 0.002, 0.5258], ["O", 0.1402, 0.0856, 0.8843], ["O", 0.7961, 0.4347, 0.6351], ["Sc", 0.5769, 0.1324, 0.9474], ["O", 0.5742, 0.2894, 0.4864], ["O", 0.0206, 0.2303, 0.427], ["Tb", 0.9166, 0.0315, 0.5135], ["O", 0.7662, 0.4093, 0.3715], ["O", 0.2521, 0.2177, 0.0786], ["O", 0.241, 0.6129, 0.3577], ["O", 0.9113, 0.9281, 0.7094], ["O", 0.9693, 0.7378, 0.5381], ["O", 0.0743, 0.3826, 0.6317], ["Sc", 0.1191, 0.2164, 0.2733], ["O", 0.9043, 0.9197, 0.3394], ["O", 0.4814, 0.0102, 0.0778], ["O", 0.8078, 0.1689, 0.5869], ["O", 0.0934, 0.0673, 0.602], ["O", 0.2764, 0.8763, 0.3951], ["Sc", 0.4036, 0.2505, 0.4317], ["Sc", 0.3309, 0.7599, 0.7442], ["Sc", 0.5744, 0.8042, 0.5132], ["Tb", 0.0272, 0.9399, 0.157], ["O", 0.4329, 0.4392, 0.0379], ["Sc", 0.8582, 0.7426, 0.6885], ["Tb", 0.4145, 0.0137, 0.2689], ["O", 0.3388, 0.9027, 0.8686], ["Sc", 0.9188, 0.7328, 0.3658], ["O", 0.706, 0.9348, 0.5549], ["Sc", 0.7222, 0.979, 0.7501], ["O", 0.5959, 0.3059, 0.8611], ["O", 0.4069, 0.1489, 0.8781], ["Sc", 0.1643, 0.2379, 0.5653], ["Tb", 0.1645, 0.7419, 0.4987], ["O", 0.3225, 0.1411, 0.6449], ["Sc", 0.3587, 0.5255, 0.4666], ["O", 0.6905, 0.6762, 0.6119], ["O", 0.3136, 0.362, 0.5479], ["O", 0.5744, 0.9694, 0.8534], ["O", 0.2014, 0.8652, 0.6542], ["O", 0.2726, 0.3745, 0.8136], ["O", 0.2654, 0.6184, 0.6136], ["Tb", 0.6453, 0.4895, 0.5196], ["O", 0.0326, 0.8365, 0.9864], ["O", 0.4235, 0.4194, 0.3315], ["O", 0.2024, 0.6183, 0.0939], ["Sc", 0.1733, 0.498, 0.7376], ["Tb", 0.5695, 0.6624, 0.2417], ["Sc", 0.6214, 0.6098, 0.7755], ["O", 0.9354, 0.6598, 0.8288], ["Tb", 0.8513, 0.1795, 0.0419], ["O", 0.5283, 0.4834, 0.6797], ["O", 0.7246, 0.7938, 0.8193], ["Tb", 0.4375, 0.3046, 0.7301]]}, "structure_after_r2scan": {"lattice_angstrom": [[11.405, -0.078, 0.105], [-0.078, 10.89, 0.129], [0.105, 0.129, 10.843]], "sites_fractional": [["O", 0.922, 0.619, 0.0763], ["Sc", 0.1131, 0.5452, 0.2495], ["Sc", 0.6101, 0.4119, 0.007], ["Sc", 0.8905, 0.4753, 0.9371], ["O", 0.647, 0.4898, 0.1748], ["O", 0.4676, 0.0609, 0.4654], ["O", 0.9063, 0.2948, 0.8823], ["Sc", 0.641, 0.1129, 0.5064], ["Sc", 0.0811, 0.9589, 0.7748], ["Tb", 0.2657, 0.7701, 0.2226], ["O", 0.7052, 0.1092, 0.323], ["O", 0.4186, 0.7027, 0.1151], ["Sc", 0.3005, 0.0474, 0.9884], ["Tb", 0.7542, 0.2762, 0.7471], ["O", 0.5114, 0.6371, 0.4435], ["O", 0.7144, 0.5245, 0.9014], ["O", 0.067, 0.4744, 0.9083], ["O", 0.965, 0.5379, 0.3483], ["Sc", 0.8231, 0.5161, 0.2192], ["O", 0.2364, 0.9577, 0.152], ["Tb", 0.5184, 0.8323, 0.9799], ["Sc", 0.0757, 0.6623, 0.957], ["O", 0.0223, 0.1503, 0.1311], ["O", 0.4415, 0.8619, 0.6296], ["O", 0.598, 0.129, 0.6872], ["Tb", 0.8308, 0.7816, 0.9814], ["O", 0.2254, 0.6455, 0.8548], ["Tb", 0.6377, 0.2932, 0.2755], ["O", 0.6658, 0.7855, 0.0983], ["Sc", 0.3529, 0.3435, 0.1781], ["O", 0.177, 0.3779, 0.2381], ["O", 0.2518, 0.146, 0.3982], ["Tb", 0.7325, 0.9223, 0.2543], ["O", 0.0741, 0.7562, 0.2654], ["O", 0.8454, 0.9621, 0.0875], ["O", 0.753, 0.1054, 0.8788], ["O", 0.5505, 0.86, 0.3257], ["Sc", 0.3458, 0.5887, 0.9857], ["O", 0.7602, 0.6921, 0.3105], ["O", 0.6531, 0.2383, 0.0788], ["O", 0.4652, 0.6717, 0.8586], ["Tb", 0.9205, 0.3738, 0.4924], ["Sc", 0.447, 0.0225, 0.7369], ["O", 0.4531, 0.2111, 0.2558], ["Tb", 0.1213, 0.2733, 0.9524], ["O", 0.8579, 0.3807, 0.104], ["Sc", 0.2814, 0.9993, 0.5355], ["O", 0.1442, 0.0845, 0.8878], ["O", 0.7981, 0.443, 0.6327], ["Sc", 0.5751, 0.1314, 0.9466], ["O", 0.5768, 0.2925, 0.4829], ["O", 0.0281, 0.2152, 0.4225], ["Tb", 0.9278, 0.036, 0.5138], ["O", 0.7687, 0.4089, 0.3699], ["O", 0.2563, 0.2117, 0.089], ["O", 0.2375, 0.609, 0.365], ["O", 0.9081, 0.9289, 0.7121], ["O", 0.968, 0.7392, 0.5385], ["O", 0.0775, 0.383, 0.6225], ["Sc", 0.1306, 0.2047, 0.2652], ["O", 0.9132, 0.9223, 0.3377], ["O", 0.4763, 0.0096, 0.0759], ["O", 0.816, 0.1817, 0.5753], ["O", 0.1011, 0.065, 0.6087], ["O", 0.2771, 0.8739, 0.4018], ["Sc", 0.4099, 0.247, 0.4421], ["Sc", 0.3292, 0.7594, 0.7469], ["Sc", 0.5711, 0.8089, 0.5121], ["Tb", 0.0312, 0.9422, 0.1443], ["O", 0.4324, 0.439, 0.0376], ["Sc", 0.8532, 0.7411, 0.6851], ["Tb", 0.4161, 0.0137, 0.2736], ["O", 0.3435, 0.9022, 0.8695], ["Sc", 0.9221, 0.7316, 0.3643], ["O", 0.7061, 0.9377, 0.5515], ["Sc", 0.7222, 0.9789, 0.7483], ["O", 0.5891, 0.307, 0.8588], ["O", 0.4119, 0.1471, 0.8738], ["Sc", 0.167, 0.2377, 0.5623], ["Tb", 0.1598, 0.7372, 0.506], ["O", 0.3312, 0.1428, 0.6406], ["Sc", 0.3616, 0.5283, 0.4729], ["O", 0.6883, 0.6813, 0.6086], ["O", 0.3169, 0.3628, 0.5546], ["O", 0.5743, 0.9677, 0.8486], ["O", 0.1973, 0.8613, 0.6633], ["O", 0.2616, 0.3692, 0.827], ["O", 0.266, 0.6158, 0.6192], ["Tb", 0.6511, 0.4962, 0.5153], ["O", 0.036, 0.8454, 0.9619], ["O", 0.4195, 0.4249, 0.3322], ["O", 0.1965, 0.618, 0.0959], ["Sc", 0.1685, 0.4912, 0.7422], ["Tb", 0.5693, 0.6617, 0.2419], ["Sc", 0.6165, 0.6144, 0.7735], ["O", 0.9317, 0.6598, 0.8263], ["Tb", 0.8426, 0.1803, 0.0443], ["O", 0.5297, 0.4859, 0.6776], ["O", 0.7199, 0.791, 0.8176], ["Tb", 0.426, 0.3117, 0.7387]]}, "run_times": ["r²SCAN and HSE06 on the channel's crystal in our DFT code (8 atoms): 26 s on 16 vCPUs (Intel Xeon).", "melt, quench and vibrations of the glass with PET-MAD, 6 runs (100 atoms): 1,749 to 2,711 s each on 4 vCPUs (AMD EPYC).", "r²SCAN relaxation of the glass in our DFT code, 6 runs (100 atoms): 180 to 730 s each on 16 vCPUs (AMD EPYC, Intel Xeon).", "levels of the glass in our DFT code, once with HSE06 and twice with dielectric-dependent PBE0, 6 runs (100 atoms): 211 to 545 s each on 16 vCPUs (AMD EPYC, Intel Xeon).", "melt and quench of the insulator on the channel with PET-MAD, 10 runs (219 atoms): 532 to 1,207 s each on 16 vCPUs (AMD EPYC, Intel Xeon).", "r²SCAN relaxation of the stack in our DFT code, 10 runs (219 atoms): 108 to 505 s each on 16 vCPUs (AMD EPYC, Intel Xeon)."]}